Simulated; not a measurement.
{"kind": "the pinning of a ferroelectric domain wall by a point defect", "material": "BaTiO₃", "phase": "the tetragonal perovskite (P4mm), whose non-polar parent is cubic", "condition": "a bulk crystal with a and b held at SrTiO₃'s measured lattice constant (doi:10.1007/s002690000103) and c relaxed, as in an epitaxial film", "wall": "180° wall on (100)", "defect": "La in place of Ba, with a charge of +1", "site": "at (0, 0, 0) of the non-polar parent's cell", "method": "Plane-wave PAW DFT at 0 K, with no applied field and no zero-point energy, in our DFT code, whose builds are named with the runs below. The main method is r²SCAN+rVV10, on whose forces the structures were relaxed. The periodic cell has 180 sites and two walls, and is 35 Å long. Its vectors are held at the clean cell's, midway through a step. The defect repeats every 7.8 Å along the wall, one to 65 Å², and every energy is for that area. A uniform background balances its charge, with no correction. Its images make a charged sheet, whose field can attract a wall that is more polarisable than a domain. One wall was put at 4 places, 3.9 Å apart. At each, the defect began on its own site, wherever the switching had carried that, and its diffusion wasn't searched. Deep in a domain the defect lies 11.7 Å or more from either wall. Each time DFT relaxed it, the learned potential PET-MAD then relaxed 11 shaken copies, and DFT tried the lowest other forms that it found, and those from the wall's other places, if any. A wall's stated distance leaves out any slide or lean of under a fifth of a step. At its lowest place, the host's moves and any empty site count from a clean cell whose wall lies only about there, which can shift them by 0.1 Å or more. A climbing elastic band joins each place to the next. It began on the clean wall's path, and on another too where PET-MAD found a lower one from other orders of the moving rows. The wall was held flat, so that all the rows of atoms in one plane reverse together, and PET-MAD proposed the band's steps. A wall that moves row by row meets lower barriers. The values in r²SCAN, PBEsol, LDA and HSE06 are single points on the main method's structures, which tend to agree better than separate relaxations would. In one test such points' barriers in the LDA and HSE06 changed by 15 mJ/m² with the cell's length, or about a fifth of a typical 180° wall's. Our DFT code's energies are on a shifted 3×3×1 k-mesh, where the relaxations and the images of the bands had 2×2×1, at a cutoff of 540 eV (510 in HSE06). Its search for lower electronic states was on for each of those points, which were closed shells, without spin.", "numerical_checks": "For 55 cases in AlN, GaN and ZnO, a cell of 1.5 or 2 times the area, with longer columns, changed 54 bindings by 0.012 eV on average (7% of their mean size, and 0.15 eV at most, though some under 0.04 eV rose by half or more), and one by 0.22 eV, or 46% (GaN's N vacancy with a charge of +3, which took another form in the wider cell). But the barrier through the defect, less the clean wall's, fell in 46 of the 47 that have one, on average by about 100% of its mean size, and in nine enough to change its sign. For three defects in PbTiO₃, at 2.25 times the area, those two changes were 27% and 87%. For six at HfO₂'s Pbca wall, at twice the area, they were 7% and 104%, and for a charged vacancy the second changed sign. At another of HfO₂'s (010) walls three bindings fell by 8 to 38%, most for a charged vacancy that had held the wall partway through a step. So barriers, and such bindings, hold only for the cell that is named. Other walls of fluorites, and the niobates, hadn't been compared so. In 16 cases VASP's bindings on the same structures differed by 4% on average. Three times as many shaken copies changed none of 15 defects in AlN, HfO₂ and PbTiO₃ by over 1 meV, but shakes can miss a lower form altogether. Only fluorites can have had such starts, and the method says if they did. ", "series": ["The 180° wall on (100), in BaTiO₃, a bulk crystal with a and b held at SrTiO₃'s measured lattice constant (doi:10.1007/s002690000103) and c relaxed, as in an epitaxial film, with a defect at (0, 0, 0) of the non-polar parent's cell, in a supercell of 180 sites, changing the defect"], "lab_check": "No measured barrier or binding energy was found, nor any directly measured wall energy, so those are unchecked. The check on walls' widths was missed. In the main method PbTiO₃'s 90° wall has a width 2ξ of 3.5 Å, against 10 to 15 Å imaged at room temperature (65 to 77% less), and its energy of 70 mJ/m² is 40% above an estimate from those images (both as quoted in arXiv:cond-mat/0109257). Its 180° wall on SrTiO₃'s lattice goes from −90% to +90% in 1.4 cells, against 2 to 3 (arXiv:2209.01912). BaTiO₃'s 90° wall couldn't be compared, since its unstrained tetragonal phase is unstable at 0 K. PbTiO₃'s c/a is 1.086 in the main method and 1.167 in plain r²SCAN, against 1.064 at room temperature (2 and 10% more; doi:10.1107/S2052520616005114). Fe paired with an oxygen vacancy pins walls more than Nb does, as the hardening of PZT suggests (PMC5458888).", "frame": "The wall lies in the xy plane, with the domain A above it and B below, and a step moves it upwards, so that B grows. From the non-polar parent, A's cations are shifted against its anions towards +x, and B's towards −x, and at a 90° wall both towards +z as well. A row is a line of atoms along x.", "meanings": "The binding energy is how far the lowest of the wall's places lies below the defect deep in the domain that it prefers. It's about zero or negative for a defect that repels the wall. The highest climb is the largest rise from any place to a later one as the wall passes, where steps beyond those calculated are taken to have the clean barrier.", "binding_energy_eV": {"r²SCAN+rVV10": 0.001, "r²SCAN": 0.001, "PBEsol": 0.001, "LDA": 0.001, "HSE06": 0.001}, "energy_deep_in_B_less_that_deep_in_A_eV": {"r²SCAN+rVV10": 0.0, "r²SCAN": 0.0, "PBEsol": 0.0, "LDA": 0.0, "HSE06": 0.0}, "clean_wall's_barrier_eV": {"r²SCAN+rVV10": 0.321, "r²SCAN": 0.337, "PBEsol": 0.335, "LDA": 0.378, "HSE06": 0.435}, "barrier_of_the_step_through_the_defect_upwards_and_downwards_eV": {"r²SCAN+rVV10": [0.224, 0.311], "r²SCAN": [0.236, 0.328], "PBEsol": [0.236, 0.345], "LDA": [0.27, 0.393], "HSE06": [0.306, 0.425]}, "highest_climb_to_pass_the_defect_upwards_and_downwards_eV": {"r²SCAN+rVV10": [0.322, 0.322], "r²SCAN": [0.338, 0.338], "PBEsol": [0.345, 0.346], "LDA": [0.393, 0.394], "HSE06": [0.436, 0.436]}, "agreement": "Every method puts the defect's binding energy to the wall within 0.02 of zero. The methods agree on the sign of the barrier of the step through the defect, as the mean of its two directions, less the clean wall's, and span 35% of the largest value. Every method puts the highest climb to pass the defect, in the harder direction, less the clean wall's barrier within 0.02 of zero.", "as_the_wall_passes": {"states": ["defect deep in A", "wall 3.9 Å below the defect", "top of band 1", "wall 0.0 Å above the defect", "top of band 2", "wall 3.9 Å above the defect", "top of band 3", "wall 7.8 Å above the defect", "defect deep in B"], "energies_eV": {"r²SCAN+rVV10": [0.0, -0.001, 0.31, 0.087, 0.31, -0.001, 0.319, 0.0, 0.0], "r²SCAN": [0.0, -0.001, 0.326, 0.092, 0.327, -0.001, 0.335, 0.0, 0.0], "PBEsol": [0.0, 0.0, 0.344, 0.109, 0.345, 0.0, 0.333, -0.001, 0.0], "LDA": [0.0, 0.0, 0.391, 0.123, 0.393, 0.0, 0.376, -0.001, 0.0], "HSE06": [0.0, -0.001, 0.423, 0.119, 0.425, -0.001, 0.433, -0.001, 0.0]}}, "in_r²SCAN+rVV10": {"clean_wall_energy_mJ_per_m2": 18, "single_domain": {"lattice_Å": {"a": 3.905, "c": 4.159}, "tensile_stress_GPa": {"a": -4.9, "c": 0.0}, "change_of_polarisation_as_the_wall_passes_by_Berry_phases_µC_per_cm2": 86.8}, "deep_in_A": {"La in place of Ba": {"distances_to_the_nearest_counter_ions_Å": [2.57, 2.57, 2.58, 2.58, 2.67, 2.67], "Bader_charge": 2.18}, "furthest_move_of_a_host_atom": "O, by 0.12 Å"}, "deep_in_B": {"La in place of Ba": {"distances_to_the_nearest_counter_ions_Å": [2.57, 2.57, 2.58, 2.58, 2.67, 2.67], "Bader_charge": 2.18}, "furthest_move_of_a_host_atom": "O, by 0.12 Å"}, "at_the_lowest_of_the_wall's_places": {"La in place of Ba": {"distances_to_the_nearest_counter_ions_Å": [2.57, 2.57, 2.58, 2.58, 2.66, 2.66], "Bader_charge": 2.18}, "furthest_move_of_a_host_atom": "O, by 0.11 Å"}}, "from_the_last_filled_level_to_the_first_empty_one_on_the_k-mesh_deep_in_A_deep_in_B_and_at_the_lowest_place_eV": {"r²SCAN+rVV10": [2.52, 2.52, 2.51], "HSE06": [3.61, 3.61, 3.61], "with_the_walls_and_no_defect": {"r²SCAN+rVV10": 2.52, "HSE06": 3.63}}, "structure_in_r²SCAN+rVV10": {"about": "The atoms within 3.9 Å of the defect at the lowest of the wall's places, in Å from it.", "atoms": ["La 0.000 0.000 0.000", "O 1.749 -1.885 0.003", "O 1.749 1.885 0.003", "O 1.761 0.000 1.888", "O 1.763 0.000 -1.887", "O -0.300 1.872 -1.868", "O -0.300 -1.872 -1.869", "O -0.303 -1.874 1.875", "O -0.303 1.874 1.875", "O -2.311 0.000 1.916", "O -2.315 0.000 -1.915", "O -2.322 1.931 0.002", "O -2.323 -1.931 0.002", "Ti 2.003 -1.958 -1.962", "Ti 2.003 1.959 -1.962", "Ti 2.003 1.958 1.965", "Ti 2.003 -1.959 1.965", "Ti -2.140 1.939 -1.941", "Ti -2.138 -1.939 1.943", "Ti -2.141 -1.939 -1.941", "Ti -2.138 1.939 1.944"]}, "notes_on_the_results": {"doubts": ["Deep in A the defect shifted 1 of the rows beside it by over a third of a reversal.", "Deep in B the defect shifted 1 of the rows beside it by over a third of a reversal."]}, "run_times": ["r²SCAN+rVV10 relaxation of the unit cell in our DFT code, with starts or steps proposed by the learned potential PET-MAD, and its Berry phases, 2 runs (5 atoms): 30 to 33 s each on 8 vCPUs (AMD EPYC).", "r²SCAN+rVV10 relaxations and elastic bands of a clean wall in our DFT code, with starts or steps proposed by the learned potential PET-MAD (45 atoms): 736 s on 8 vCPUs (AMD EPYC).", "r²SCAN+rVV10 single points in our DFT code, with a search for lower electronic states (45 atoms): 212 s on 8 vCPUs (AMD EPYC).", "r²SCAN+rVV10 relaxations and elastic bands of the clean wall in the defect's cell, in our DFT code, with starts or steps proposed by the learned potential PET-MAD (180 atoms): 3,442 s on 16 vCPUs (AMD EPYC).", "r²SCAN+rVV10 relaxations of the defect with the wall at one place, in our DFT code, with starts or steps proposed by the learned potential PET-MAD, 6 runs (180 atoms): 191 to 329 s each on 16 vCPUs (AMD EPYC, Intel Xeon).", "r²SCAN+rVV10 relaxations in our DFT code, where the defect's forms at the wall's places differed, from each other's: 8 s on 16 vCPUs (AMD EPYC).", "r²SCAN+rVV10 elastic bands of one step of the wall, in our DFT code, with starts or steps proposed by the learned potential PET-MAD, 3 runs (180 atoms): 847 to 1,084 s each on 16 vCPUs (AMD EPYC).", "r²SCAN+rVV10 single points in our DFT code, with a search for lower electronic states, 2 runs (180 atoms): 2,652 to 3,505 s each on 16 vCPUs (Intel Xeon, Intel Xeon 6975P-C).", "r²SCAN single points in our DFT code, with a search for lower electronic states, 2 runs (180 atoms): 2,576 to 3,790 s each on 16 vCPUs (AMD EPYC 9755, Intel Xeon).", "PBEsol single points in our DFT code, with a search for lower electronic states, 2 runs (180 atoms): 1,116 to 1,127 s each on 16 vCPUs (AMD EPYC 9755, Intel Xeon).", "LDA single points in our DFT code, with a search for lower electronic states, 2 runs (180 atoms): 327 to 1,186 s each on 16 vCPUs (AMD EPYC, Intel Xeon 6975P-C).", "HSE06 single points in our DFT code, with a search for lower electronic states, 2 runs (180 atoms): 205 to 364 s each on one H100."]}